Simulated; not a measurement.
{"formula": "WPt6Ga", "space_group": "P4/mmm", "property": "relaxed structure and formation energy", "method": {"name": "r²SCAN", "program": "dft", "known_error": "On alloys and other crystals with few anions or none in our tests, it missed measured formation enthalpies by 0.05 eV per atom and volumes by 1.5% on average. Its competing phases and elements may have used any of our builds. Put on one zero, their energies agreed within 0.13 meV per atom in nine of ten, but about one magnetic run in fifty ended in another state."}, "notes": ["A learned potential took the relaxation's first steps, and DFT finished it. No distortion of lower symmetry was looked for, except any that an order of spins or orbitals brings, so the crystal may be unstable against one.", "The hull is built from a list of measured and predicted phases of these elements, in the same method. Most of those were relaxed by a learned potential and then loosely by DFT, which in a few left the potential's cell as it was.", "In our tests the cohesive energies of 22 transition metals missed by 0.4 eV per atom on average, and a compound carries its elements' errors in proportion.", "The states at the Fermi level are averaged over about 0.1 eV.", "A label such as Pt1 counts that element's sites, in the structure's order.", "The formation energy is relative to bcc W, fcc Pt and α-Ga.", "Our list of phases has no other structure of this formula, so none was compared.", "The calculation leaves out spin–orbit coupling, which is strong on W, and can change or remove the moments, and with them the order and any gap."], "caution": "Some of these results are doubtful; see the notes after them.", "values": {"formation_energy_eV_per_atom": -0.331, "energy_above_hull_meV_per_atom": 60, "cohesive_energy_eV_per_atom": 5.94, "band_gap_eV": 0.0, "states_at_fermi_level_per_eV_per_atom": 0.58, "unenhanced_sommerfeld_coefficient_mJ_per_K2_per_mol_of_atoms": 1.36, "density_g_per_cm3": 19.47, "volume_Å3_per_atom": 15.18, "magnetic_order": "antiferromagnetic", "kind_of_order_is_decided_in_this_method": true, "net_moment_μB_per_formula_unit": 0.0, "dimensions_of_bonding": 3, "is_polar": false, "nearest_neighbours_Å": {"Pt–Pt": 2.75, "W–Pt": 2.75, "Pt–Ga": 2.77}, "neighbours": {"W": "12 Pt (8 at 2.75 and 4 at 2.77 Å) [cuboctahedron]", "Pt1": "8 Pt at 2.75 Å and 4 W at 2.77 Å [cuboctahedron]", "Pt2": "4 Ga at 2.77 Å and 8 Pt at 2.81 Å [cuboctahedron]", "Pt3": "2 W at 2.75 Å, 8 Pt (2 at 2.75, 4 at 2.77 and 2 at 2.81 Å) and 2 Ga at 2.81 Å [cuboctahedron]", "Ga": "12 Pt (4 at 2.77 and 8 at 2.81 Å) [cuboctahedron]"}, "shortest_distances_of_other_pairs_Å": {"W–W": 3.92, "Ga–Ga": 3.92, "W–Ga": 3.94}, "lowest_mixture_of_other_formulas": [{"formula": "Pt3Ga", "space_group": "P4/mbm", "share_of_atoms": 0.5, "formation_energy_eV_per_atom": -0.48, "structure_is_from": "the Materials Project"}, {"formula": "WPt4", "space_group": "I4/m", "share_of_atoms": 0.312, "formation_energy_eV_per_atom": -0.276, "structure_is_by_analogy": true}, {"formula": "WPt2", "space_group": "Immm", "share_of_atoms": 0.188, "formation_energy_eV_per_atom": -0.348, "structure_is_from": "the Materials Project"}], "energy_above_that_mixture_meV_per_atom": 60}, "structure": {"cell": {"a": 3.924, "c": 7.885}, "sites": [["W", "1a", 0, 0, 0], ["Pt", "1c", 0.5, 0.5, 0], ["Pt", "1d", 0.5, 0.5, 0.5], ["Pt", "4i", 0, 0.5, 0.2442], ["Ga", "1b", 0, 0, 0.5]], "relaxed_in": "r²SCAN", "before_relaxation": {"source": "a calculated one from the Alexandria database", "space_group": "P4/mmm", "cell": {"a": 3.958, "c": 7.948}, "sites": [["W", "1a", 0, 0, 0], ["Pt", "1c", 0.5, 0.5, 0], ["Pt", "1d", 0.5, 0.5, 0.5], ["Pt", "4i", 0, 0.5, 0.2439], ["Ga", "1b", 0, 0, 0.5]]}}, "notes_on_the_results": {"notes": ["Only some starts reach its moments, and DFT often gives such a metal moments that the real one lacks, so this one's may not be real.", "Its bands and formation energy have no values with spin–orbit coupling, since the further runs for that didn't find the crystal's magnetic state again. Those runs have no gap, with the coupling or without it."]}, "run_times": {"relaxation_and_ground_state": ["The learned potential PET-MAD, first guess at the structure, which DFT may not use (8 atoms): 19 s on 4 vCPUs (AMD EPYC).", "r²SCAN single point, 13 runs: from 7 s (8 atoms, 384 k-points, light settings) to 35 s (16 atoms, 196 k-points, spin-polarised, light settings) on 4 vCPUs (AMD EPYC), summing to 3.2 min.", "r²SCAN single point (16 atoms, 392 k-points, spin-polarised): 26 s on 16 vCPUs (AMD EPYC).", "r²SCAN relaxation, 2 runs (8 atoms, 294 k-points, 4 steps): 13 to 14 s each on 4 vCPUs (AMD EPYC).", "r²SCAN relaxation, 3 runs (4 steps): from 9 s (8 atoms, 810 k-points) to 39 s (16 atoms, 392 k-points, spin-polarised) on 16 vCPUs (AMD EPYC), summing to 60 s.", "r²SCAN single point, 2 runs (16 atoms, spin-polarised, light settings): 31 s (150 k-points) and 31 s (192 k-points) on 16 vCPUs (AMD EPYC).", "r²SCAN single point (16 atoms, 150 k-points, spin-polarised, light settings): 83 s on 4 vCPUs (AMD EPYC).", "r²SCAN single point with band energies (16 atoms, 392 k-points, bands at 111 k-points, spin-polarised): 29 s on 16 vCPUs (AMD EPYC).", "r²SCAN single point with density of states, 2 runs (16 atoms, 98 k-points, 784-point k-mesh for the density of states, spin-polarised): 36 to 39 s each on 16 vCPUs (AMD EPYC).", "r²SCAN+SOC single point with density of states (16 atoms, 98 k-points, 784-point k-mesh for the density of states): 76 s on 16 vCPUs (AMD EPYC).", "Together these used 1.8 vCPU-hours."]}}